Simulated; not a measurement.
{"molecule": "GaEtCl2", "what": "The cross section and rate for the ionisation of dichloro(ethyl)gallium by electrons, with its polarisability, in the gas", "formula": "C2H5Cl2Ga", "ligands": {"Et": "ethyl"}, "about": "Each species is calculated as one molecule in vacuum, in its lowest form found. Molecules are chosen to fill series, and some have never been made.", "series": ["The ions of MEtCl2, in the gas", "The ions of GaCl2X, in the gas", "The ions of GaEtX2, in the gas", "The ions of GaEt₃₋ₙClₙ, in the gas", "The ions of GaEtClₙ, in the gas"], "method": {"structure": "The lowest form found of the neutral, a singlet, from starts that the learned potential OrbMol-v2 proposed. It was relaxed in ωB97X-D3(BJ), in PySCF.", "cross_section": "The binary-encounter-Bethe (BEB) model of Kim and Rudd (Phys. Rev. A 50, 3954), a formula with no fitted constant, on the binding and kinetic energies of Hartree–Fock orbitals from PySCF 2.15.1. Those are in def2-TZVP. The level with the largest share (98%) of the orbital that ωB97X-D3(BJ)'s ion lacks is moved to ωB97M-V's vertical ionisation energy, as is any that lies above that, and the others keep Hartree–Fock's energies, which are often too deep. The rates depend strongly on those levels, so they're rougher than the peak. It's the total over all the ions that a collision gives, but leaves out excitation followed by autoionisation. Orbitals of like energies are listed together. Atoms beyond Ne have that basis uncontracted, and SBKJC core potentials, after Huo and Kim (Chem. Phys. Lett. 319, 576). Ionisation from those cores is left out.", "on_G₀W₀'s_levels": "The same sum, on ωB97X-D3(BJ)'s orbitals in that basis, with their binding energies from PySCF's G₀W₀ (density-fitted, by analytic continuation), and with no level moved. Each estimates a band of the photoelectron spectrum, without spin–orbit coupling, though beyond about 20 eV a real band often breaks up into satellites. Levels that DFT puts deeper than 40 eV only keep DFT's energies, and are marked so. A level's make-up is Löwdin's, in the free atoms' orbitals.", "dipole_and_polarisability": "ωB97M-V without its VV10 term, in PySCF, with all electrons in x2c-TZVPPall and diffuse functions. The polarisability is the electronic part alone, from the dipole in small static fields."}, "checks_against_measurements": ["On 13 measured peak cross sections of main-group molecules (etchants, CO2 and halides of Si, Ga, Ge and Sn), BEB on Hartree–Fock's levels is off by a mean of 1.54 Å² (20.6%), and it misses the limits that were set beforehand (20% in values, 50% in their differences, and 85% of those with the right sign). Its mean signed error is -9.8%, and its largest is 3.71 Å². Its differences between related molecules are 38% off, and 10 of the 11 that are clearly not zero have the right sign. On those 13, BEB on G₀W₀'s levels is off by 22.7%, and misses the limits too. On 7 more (alcohols, oxides of nitrogen and C2H2), which are too few to judge, the two are off by 12.5% and 20.6%, or 16.1% and 19.5% with a rough value for SiMe4.", "The rates, and the cross sections away from the peak, aren't checked.", "On 240 measured photoelectron bands up to 20 eV, of 50 small closed-shell molecules with no metal (matched in order), G₀W₀ is off by a mean of 0.24 eV (1.6%) and at most 1.0 eV, which passes the limit of 3% that was set beforehand. On 58 measured first bands of closed shells, many with heavy atoms, G₀W₀ is off by a mean of 0.15 eV (1.3%) and at most 0.5 eV, which passes the limit of 3% that was set beforehand. Radicals' aren't checked.", "On 16 measured polarisabilities (of hydrides, halides, three metallocenes and OsO4), ωB97M-V is off by a mean of 0.31 Å³ (3.6%), which passes the limit of 6% that was set beforehand, as do its trends. It had no case like this one, so this counts as unchecked."], "vertical_ionisation_energy_eV": {"ωB97M-V": 10.61, "PBE0-D3(BJ)": 10.31, "r²SCAN-D4": 10.1, "B2GP-PLYP-D3(BJ)": 10.58, "CCSD(T)": 10.73}, "Hartree–Fock_orbitals_[binding_eV,kinetic_eV,electrons]": [[11.3, 33.9, 2, "moved to the ionisation energy"], [12.3, 24.9, 4], [13.0, 23.1, 4], [13.6, 28.7, 2], [14.0, 28.0, 2], [14.7, 30.6, 2], [15.7, 25.6, 2], [16.9, 24.1, 4], [23.3, 35.2, 2], [28.1, 38.3, 2], [28.8, 33.9, 2], [29.3, 27.7, 2], [33.4, 343.8, 10], [124.5, 166.7, 6], [180.4, 88.6, 2], [305.9, 435.9, 4]], "BEB_cross_section_Å²": {"12 eV": 0.155, "15 eV": 1.5, "20 eV": 4.84, "30 eV": 9.42, "50 eV": 13.2, "70 eV": 14.0, "100 eV": 13.7, "200 eV": 10.9, "500 eV": 6.51, "1000 eV": 4.01}, "its_peak": {"eV": 74, "Å²": 14.1}, "BEB_rate_coefficient_for_Maxwellian_electrons_m³_per_s": {"kT = 2 eV": {"value": 2.1e-16, "with_the_methods'_highest_and_lowest_ionisation_energies": [2e-16, 2.4e-16]}, "kT = 3 eV": {"value": 2.1e-15, "with_the_methods'_highest_and_lowest_ionisation_energies": [2.1e-15, 2.3e-15]}, "kT = 5 eV": {"value": 1.6e-14, "with_the_methods'_highest_and_lowest_ionisation_energies": [1.6e-14, 1.7e-14]}, "kT = 10 eV": {"value": 9.3e-14, "with_the_methods'_highest_and_lowest_ionisation_energies": [9.2e-14, 9.5e-14]}}, "on_G₀W₀'s_levels": {"G₀W₀_levels_[binding_eV,kinetic_eV,electrons,make-up]": [[10.8, 36.0, 2, "42% Cl 3p, 40% C 2p"], [11.5, 26.4, 2, "99% Cl 3p"], [11.7, 25.4, 2, "99% Cl 3p"], [12.3, 23.9, 4, "78% Cl 3p"], [12.8, 30.9, 2, "80% Cl 3p"], [13.3, 28.6, 2, "51% C 2p, 44% H 1s"], [13.8, 31.0, 2, "66% C 2p"], [14.8, 26.6, 2, "42% C 2p, 27% Cl 3p"], [15.9, 24.9, 4, "49% C 2p"], [20.9, 38.1, 2, "38% C 2s, 35% H 1s"], [24.4, 101.7, 2, "63% Cl 3s, 23% Ga 3d"], [24.6, 58.6, 2, "51% C 2s, 24% H 1s"], [25.0, 104.9, 2, "59% Cl 3s, 24% Ga 3d"], [27.3, 261.8, 4, "75% Ga 3d, 20% Cl 3s"], [27.3, 344.7, 6, "98% Ga 3d"], [106.4, 165.6, 6, "100% Ga 3p", "DFT's"], [157.3, 87.9, 2, "99% Ga 3s", "DFT's"], [280.0, 435.5, 4, "99% C 1s", "DFT's"]], "BEB_cross_section_Å²": {"12 eV": 0.198, "15 eV": 2.01, "20 eV": 5.73, "30 eV": 10.7, "50 eV": 14.6, "70 eV": 15.3, "100 eV": 14.8, "200 eV": 11.8, "500 eV": 7.1, "1000 eV": 4.39}, "its_peak": {"eV": 72, "Å²": 15.3}, "BEB_rate_coefficient_for_Maxwellian_electrons_m³_per_s": {"kT = 2 eV": 2.7e-16, "kT = 3 eV": 2.7e-15, "kT = 5 eV": 1.9e-14, "kT = 10 eV": 1.1e-13}, "agreement": "Its first level, at 10.82 eV, is 2% above ωB97M-V's vertical ionisation energy. Its peak is 9% above that on Hartree–Fock's levels, and its rate at kT = 3 eV is 25% above theirs."}, "in_ωB97M-V": {"dipole_moment_D": 3.05, "mean_polarisability_Å³": 12.1}, "atoms_in_ωB97X-D3(BJ)_Å": "Ga 0.000 0.000 0.000; C 0.427 -2.266 1.787; C -0.511 -1.083 1.538; H 0.452 -2.944 0.931; H 1.453 -1.933 1.962; H 0.108 -2.841 2.660; H -0.550 -0.413 2.402; H -1.540 -1.415 1.370; Cl 1.746 -0.419 -1.157; Cl -1.107 1.692 -0.683", "run_times": ["ωB97X-D3(BJ) relaxations of a neutral species, with its vibrations, and its single points in four functionals and with spin–orbit coupling, and its ions at that structure, its Hartree–Fock orbitals and its dipole in small fields, in PySCF (10 atoms): 878 s on 4 vCPUs (AMD EPYC).", "ωB97X-D3(BJ) single points of a neutral and its cation, with the neutral's Hartree–Fock orbitals and G0W0 levels, in PySCF (10 atoms): 110 s on 4 vCPUs (AMD EPYC)."]}